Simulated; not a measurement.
{"formula": "Ba4CoRe2O12", "space_group": "R-3m", "property": "electronic permittivity and Born charges", "method": {"name": "HSE06 perturbation theory, with the ions held, on the structure from r²SCAN+U (U = 2.3 eV on Co), in its magnetic order", "program": "dft", "known_error": "In our tests of HSE06 on 15 magnetic insulators, beside four in which it gave no value or didn't finish, the electronic permittivity was typically 6% from the measured one, and no crystal's mean error was much over 10%, except in two compounds of Eu, whose values were 20 and 51% too high."}, "notes": ["The indices and the reflectance, at normal incidence, hold well below the gap and above the vibrations, and the polarisability is by Clausius and Mossotti's relation. A single permittivity is a mean over directions, and the single index and the reflectance follow from the mean electronic permittivity. The principal indices are listed lowest first, and the birefringence is their spread.", "Tensors have x along a and y in the plane of a and b, and a Born tensor is that of the atom at its site's listed position, with a row for each direction of the field. An element's sites are numbered in the structure's order.", "The structure's stability wasn't tested in HSE06.", "The values leave out spin–orbit coupling.", "The remaining notes are on the crystal's structure and ground state.", "In our tests on oxides, the gap in r²SCAN with a U missed measured ones by 0.5 eV on average, and was about as often too wide as too narrow.", "r²SCAN+U can choose the wrong magnetic order, or give one to a crystal that really has none."], "caution": "The crystal's structure or ground state is in some doubt; see the notes after the results.", "structure": {"cell": {"a": 5.715, "c": 27.807}, "sites": [["Ba", "6c", 0, 0, 0.131], ["Ba", "6c", 0, 0, 0.2919], ["Co", "3a", 0, 0, 0], ["Re", "6c", 0, 0, 0.4192], ["O", "18h", 0.1562, 0.8438, 0.4541], ["O", "18h", 0.1567, 0.8433, 0.6229]], "relaxed_in": "r²SCAN+U (U = 2.3 eV on Co)", "starting_structure": "a calculated one from the Materials Project"}, "values": {"electronic_permittivity": 4.57, "refractive_index": 2.14, "principal_refractive_indices": [2.107, 2.153, 2.153], "birefringence": 0.045, "reflectance_below_the_gap": 0.131, "electronic_polarisability_Å3_per_formula_unit": 34.0, "electronic_permittivity_tensor": [[4.63, 0, 0], [0, 4.63, 0], [0, 0, 4.44]], "born_charges_e": [{"site": "Ba1", "mean": 3.14}, {"site": "Ba2", "mean": 2.75, "tensor": [[2.89, 0, 0], [0, 2.89, 0], [0, 0, 2.47]]}, {"site": "Co", "mean": 2.86, "tensor": [[2.95, 0, 0], [0, 2.95, 0], [0, 0, 2.68]]}, {"site": "Re", "mean": 7.41, "tensor": [[7.6, 0, 0], [0, 7.6, 0], [0, 0, 7.03]]}, {"site": "O1", "mean": -2.35, "tensor": [[-2.79, 0.69, -0.82], [0.69, -1.99, 0.47], [-1.13, 0.65, -2.26]]}, {"site": "O2", "mean": -2.56, "tensor": [[-3.08, 0.76, -0.99], [0.76, -2.2, 0.57], [-0.92, 0.53, -2.4]]}]}, "ground_state": {"method": "r²SCAN+U", "program": "dft", "energy_above_hull_meV_per_atom": 0, "magnetic_order": "ferromagnetic", "kind_of_order_is_decided_in_this_method": false}, "notes_on_the_results": {"notes": ["The remaining notes are on the crystal's structure and ground state.", "The magnetic order is undecided, since the lowest states are too close to rank with confidence.", "The gap depends on the order: in r²SCAN+U and on the same k-points, another state, with opposed spins and no net moment, has a gap that is 0.11 eV wider."]}, "run_times": {"this_property": ["HSE06 single point (19 atoms, 25 k-points, spin-polarised): 1.8 min on 16 vCPUs (AMD EPYC).", "HSE06 DFPT permittivity and Born charges with their ground state (19 atoms, 25 k-points, further k-points of its own for the field's response, spin-polarised): 3.3 min on 32 vCPUs (AMD EPYC).", "Together these used 2.3 vCPU-hours."]}}